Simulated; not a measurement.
{"formula": "Hf2RuPdBi2", "space_group": "I-42d", "property": "band gap", "method": {"name": "HSE06, without phonons or spin–orbit coupling, but for the values that name the coupling", "program": "dft", "known_error": "In our tests on 13 compounds of Ru, Rh or Os without moments, to which it gave under 2.3 eV, HSE06's gap was always wider than the measured one, by 0.35 eV on average."}, "notes": ["The change that spin–orbit coupling makes to the gap is from HSE06 made self-consistent with it."], "values": {"band_gap_eV": 0.55, "gap_type": "direct", "valence_top_at": "Γ", "conduction_bottom_at": "Γ", "least_direct_gap_eV": 0.55, "band_gap_with_spin_orbit_eV": 0.57, "least_direct_gap_with_spin_orbit_eV": 0.57}, "structure": {"cell": {"a": 6.424, "c": 12.797}, "sites": [["Hf", "8d", 0.2403, 0.25, 0.125], ["Ru", "4a", 0, 0, 0], ["Pd", "4b", 0, 0, 0.5], ["Bi", "8d", 0.7517, 0.25, 0.125]], "relaxed_in": "r²SCAN", "starting_structure": "a calculated one from the Open Quantum Materials Database"}, "ground_state": {"method": "r²SCAN", "program": "dft", "energy_above_hull_meV_per_atom": 31, "band_gap_eV": 0.34, "band_gap_with_spin_orbit_eV": 0.37, "magnetic_order": "none"}, "notes_on_the_results": {"notes": ["The coupling changes the ground state's gap by at most a third, and on average narrows its direct gaps by under a third of the least one, so the bands are taken not to be inverted by it."]}, "run_times": {"this_property": ["HSE06 single point with band energies, 2 runs (12 atoms): 33 s (32 k-points, bands at 2 k-points) and 92 s (75 k-points, bands at 4 k-points) on 16 vCPUs (AMD EPYC).", "HSE06+SOC single point (12 atoms, 75 k-points): 2.9 min on 32 vCPUs (AMD EPYC).", "Together these used 2.1 vCPU-hours."]}}